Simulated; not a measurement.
{"formula": "Pd5HgS", "space_group": "P4/mmm", "property": "relaxed structure and formation energy", "method": {"name": "r²SCAN", "program": "dft", "known_error": "On alloys and other crystals with few anions or none in our tests, it missed measured formation enthalpies by 0.05 eV per atom and volumes by 1.5% on average. Its competing phases and elements may have used any of our builds. Put on one zero, their energies agreed within 0.13 meV per atom in nine of ten, but about one magnetic run in fifty ended in another state."}, "notes": ["A learned potential took the relaxation's first steps, and DFT finished it. No distortion of lower symmetry was looked for, except any that an order of spins or orbitals brings, so the crystal may be unstable against one.", "The values with spin–orbit coupling rest on a further run, with no atom moved. All the others leave it out.", "The hull is built from a list of measured and predicted phases of these elements, in the same method. Most of those were relaxed by a learned potential and then loosely by DFT, which in a few left the potential's cell as it was.", "In our tests the cohesive energies of 22 transition metals missed by 0.4 eV per atom on average, and a compound carries its elements' errors in proportion.", "The states at the Fermi level are averaged over about 0.1 eV.", "A label such as Pd1 counts that element's sites, in the structure's order.", "Our list of phases has no other structure of this formula, so none was compared."], "values": {"formation_energy_eV_per_atom": -0.244, "energy_above_hull_meV_per_atom": 0, "cohesive_energy_eV_per_atom": 3.66, "band_gap_eV": 0.0, "states_at_fermi_level_per_eV_per_atom": 0.33, "unenhanced_sommerfeld_coefficient_mJ_per_K2_per_mol_of_atoms": 0.79, "density_g_per_cm3": 11.44, "volume_Å3_per_atom": 15.86, "magnetic_order": "none", "formation_energy_with_spin_orbit_eV_per_atom": -0.251, "band_gap_with_spin_orbit_eV": 0.0, "states_at_fermi_level_with_spin_orbit_per_eV_per_atom": 0.34, "dimensions_of_bonding": 3, "is_polar": false, "nearest_neighbours_Å": {"Pd–S": 2.45, "Pd–Hg": 2.81}, "neighbours": {"Pd1": "4 Hg at 2.81 Å and 8 Pd at 2.88 Å [cuboctahedron]", "Pd2": "2 S at 2.45 Å (109° apart), 7 Pd (4 at 2.81, 1 at 2.85 and 2 at 2.88 Å) and 2 Hg at 2.88 Å", "Hg": "12 Pd (4 at 2.81 and 8 at 2.88 Å) [cuboctahedron]", "S": "8 Pd at 2.45 Å [SPd₈ cube]"}, "shortest_distances_of_other_pairs_Å": {"Hg–Hg": 3.98}, "lowest_mixture_of_other_formulas": [{"formula": "Pd3Hg", "space_group": "I4/mmm", "share_of_atoms": 0.571, "formation_energy_eV_per_atom": -0.172, "structure_is_from": "the Materials Project"}, {"formula": "Pd16S7", "space_group": "I-43m", "share_of_atoms": 0.365, "formation_energy_eV_per_atom": -0.315, "structure_is_from": "the Materials Project"}, {"formula": "PdS", "space_group": "P4_2/m", "share_of_atoms": 0.064, "formation_energy_eV_per_atom": -0.467, "structure_is_from": "the Materials Project"}], "energy_above_that_mixture_meV_per_atom": 0}, "structure": {"cell": {"a": 3.976, "c": 7.022}, "sites": [["Pd", "1a", 0, 0, 0], ["Pd", "4i", 0, 0.5, 0.297], ["Hg", "1c", 0.5, 0.5, 0], ["S", "1b", 0, 0, 0.5]], "relaxed_in": "r²SCAN", "before_relaxation": {"source": "a calculated one from the Open Quantum Materials Database", "space_group": "P4/mmm", "cell": {"a": 4.016, "c": 7.101}, "sites": [["Pd", "1a", 0, 0, 0], ["Pd", "4i", 0, 0.5, 0.2982], ["Hg", "1c", 0.5, 0.5, 0], ["S", "1b", 0, 0, 0.5]]}}, "notes_on_the_results": {"notes": ["The formation energy is relative to fcc Pd (ferromagnetic in r²SCAN, unlike the real metal; the moments lower that metal by about 10 meV per Pd atom), solid Hg and orthorhombic S₈.", "The relaxed crystal is itself among the listed phases, one built by analogy with a form of Pd₅HgSe.", "No lower state came from starting with parallel spins."]}, "run_times": {"relaxation_and_ground_state": ["The learned potential PET-MAD, first guess at the structure, which DFT may not use (7 atoms): 15 s on 4 vCPUs (AMD EPYC).", "r²SCAN single point, 5 runs (7 atoms): from 9 s (294 k-points, light settings) to 19 s (810 k-points) on 4 vCPUs (Intel Xeon), summing to 72 s.", "r²SCAN relaxation (7 atoms, 384 k-points, 4 steps): 20 s on 4 vCPUs (Intel Xeon).", "r²SCAN single point with band energies (7 atoms, 384 k-points, bands at 205 k-points): 17 s on 4 vCPUs (Intel Xeon).", "r²SCAN single point with density of states (7 atoms, 216 k-points, 1,728-point k-mesh for the density of states): 21 s on 4 vCPUs (Intel Xeon).", "r²SCAN+SOC single point with density of states (7 atoms, 216 k-points, 1,728-point k-mesh for the density of states): 16 s on 16 vCPUs (Intel Xeon).", "Together these used 14 vCPU-minutes."]}}